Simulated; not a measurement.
{"formula": "Bi3O3(AsO4)", "space_group": "R3m", "property": "electronic permittivity and Born charges", "method": {"name": "HSE06 perturbation theory, with the ions held, on the structure from r²SCAN", "program": "dft", "known_error": "In our tests of HSE06 on 19 crystals without moments, the electronic permittivity was typically 2% from the measured one, and at worst 35% too low."}, "notes": ["The indices and the reflectance, at normal incidence, hold well below the gap and above the vibrations, and the polarisability is by Clausius and Mossotti's relation. A single permittivity is a mean over directions, and the single index and the reflectance follow from the mean electronic permittivity. The principal indices are listed lowest first, and the birefringence is their spread.", "Tensors have x along a and y in the plane of a and b, and a Born tensor is that of the atom at its site's listed position, with a row for each direction of the field. An element's sites are numbered in the structure's order.", "The structure's stability wasn't tested in HSE06.", "The values leave out spin–orbit coupling.", "The remaining notes are on the crystal's structure and ground state.", "With spin–orbit coupling a gap in r²SCAN is usually too narrow, so it needn't be nearer the real one than the gap without."], "caution": "The crystal's structure or ground state is in some doubt; see the notes after the results.", "structure": {"cell": {"a": 7.977, "c": 9.29}, "sites": [["Bi", "9b", 0.1563, 0.8437, 0], ["As", "3a", 0, 0, 0.6456], ["O", "3a", 0, 0, 0.8309], ["O", "9b", 0.2083, 0.7917, 0.7457], ["O", "9b", 0.2177, 0.7823, 0.2473]], "relaxed_in": "r²SCAN", "starting_structure": "a calculated one, made by putting other elements into a structure from the Materials Project or the Crystallography Open Database and relaxing it with the learned potential PET-OMat"}, "values": {"electronic_permittivity": 4.67, "refractive_index": 2.16, "principal_refractive_indices": [2.129, 2.129, 2.227], "birefringence": 0.098, "reflectance_below_the_gap": 0.135, "electronic_polarisability_Å3_per_formula_unit": 22.4, "electronic_permittivity_tensor": [[4.53, 0, 0], [0, 4.53, 0], [0, 0, 4.96]], "born_charges_e": [{"site": "Bi", "mean": 4.24, "tensor": [[3.9, 0.17, -0.62], [0.17, 4.09, 0.36], [-0.45, 0.26, 4.73]]}, {"site": "As", "mean": 4.31, "tensor": [[4.37, 0, 0], [0, 4.37, 0], [0, 0, 4.2]]}, {"site": "O1", "mean": -2.52, "tensor": [[-1.78, 0, 0], [0, -1.78, 0], [0, 0, -4.01]]}, {"site": "O2", "mean": -2.51, "tensor": [[-2.03, -0.96, 0.81], [-0.96, -3.14, -0.47], [0.55, -0.32, -2.36]]}, {"site": "O3", "mean": -2.33, "tensor": [[-2.58, 0.53, -0.86], [0.53, -1.97, 0.5], [-0.67, 0.39, -2.43]]}]}, "ground_state": {"method": "r²SCAN", "program": "dft", "energy_above_hull_meV_per_atom": 57, "magnetic_order": "none"}, "notes_on_the_results": {"notes": ["The remaining notes are on the crystal's structure and ground state.", "In a separate calculation of its elastic constants at 0 K, a strain lowered the structure's energy, so it came out mechanically unstable. These values are for it undistorted.", "Without spin–orbit coupling, a wide gap in r²SCAN of an oxide of Bi is typically within about 10% of the measured edge of absorption."]}, "run_times": {"this_property": ["HSE06 single point (11 atoms, 32 k-points): 13 s on 16 vCPUs (AMD EPYC).", "HSE06 DFPT permittivity and Born charges with their ground state (11 atoms, 32 k-points, further k-points of its own for the field's response): 59 s on 16 vCPUs (AMD EPYC).", "Together these used 19 vCPU-minutes."]}}